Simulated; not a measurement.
{"formula": "RbKGeS3", "space_group": "C2/m", "property": "electric field gradients and quadrupole couplings", "method": {"name": "r²SCAN+rVV10", "program": "dft", "known_error": "In our tests on 74 crystals, 83 quadrupole couplings of various elements lay typically 10% from the measured ones, and within 25% four times in five, though small ones can be far off."}, "notes": ["The gradients are for atoms at rest. Vzz is the tensor's principal value of largest size. A coupling is the size of eQVzz/h, for the isotope's tabulated quadrupole moment Q (Stone, IAEA, INDC(NDS)-0833, 2021). A site's number counts its element's sites in the structure's order.", "The remaining notes are on the crystal's structure and ground state.", "The gap in r²SCAN+rVV10 is typically 20 to 30% too narrow, by our tests."], "caution": "Some of these results are doubtful; see the notes after them.", "structure": {"cell": {"a": 13.223, "b": 6.763, "c": 9.524, "beta": 126.29}, "sites": [["Rb", "4i", 0.1939, 0, 0.8168], ["K", "4i", 0.4177, 0, 0.6359], ["Ge", "4i", 0.124, 0, 0.1902], ["S", "4g", 0, 0.2485, 0], ["S", "4i", 0.1192, 0, 0.4123], ["S", "4i", 0.3048, 0, 0.2364]], "relaxed_in": "r²SCAN+rVV10", "starting_structure": "a calculated one from the Open Quantum Materials Database"}, "values": {"sites": {"Rb": {"Vzz_1e21_V_per_m2": 3.06, "asymmetry": 0.05, "isotope": "87Rb", "quadrupole_coupling_size_MHz": 9.88, "highest_NQR_line_MHz": 4.94}, "K": {"Vzz_1e21_V_per_m2": -0.89, "asymmetry": 0.95, "Vzz_axis": "at 42° to its shortest bond (to S)", "isotope": "39K", "quadrupole_coupling_size_MHz": 1.3, "highest_NQR_line_MHz": 0.739}, "Ge": {"Vzz_1e21_V_per_m2": -9.33, "asymmetry": 0.79, "isotope": "73Ge", "quadrupole_coupling_size_MHz": 44.2, "highest_NQR_line_MHz": 6.99}, "S1": {"Vzz_1e21_V_per_m2": -14.2, "asymmetry": 0.53, "isotope": "33S", "quadrupole_coupling_size_MHz": 23.8, "highest_NQR_line_MHz": 12.4}, "S2": {"Vzz_1e21_V_per_m2": 16.8, "asymmetry": 0.13, "isotope": "33S", "quadrupole_coupling_size_MHz": 28.2, "highest_NQR_line_MHz": 14.2}, "S3": {"Vzz_1e21_V_per_m2": 16.5, "asymmetry": 0.12, "isotope": "33S", "quadrupole_coupling_size_MHz": 27.7, "highest_NQR_line_MHz": 13.9}}}, "ground_state": {"method": "r²SCAN+rVV10", "program": "dft", "energy_above_hull_meV_per_atom": 0, "magnetic_order": "none"}, "notes_on_the_results": {"notes": ["Where the asymmetry is near 1, Vzz's sign and axis say little.", "The remaining notes are on the crystal's structure and ground state.", "The crystal's relaxation began in space group P-1 with 12 atoms in the primitive cell, and ended within 0.03 Å of the higher symmetry of space group C2/m."]}, "run_times": {"this_property": ["r²SCAN+rVV10 single point with electric field gradients (12 atoms, 120 k-points): 9 s on 16 vCPUs (AMD EPYC)."]}}